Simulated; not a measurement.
{"property": "core-level binding energies and their shifts (XPS)", "surface": "bare TiN(100)", "species": "O3 (ozone), after a reaction on the surface. It is split into 3 × O (bonded to the surface's Ti). Within the adsorbate 2 O–O bonds opened. Within the slab 3 Ti–N bonds opened.", "structure_from": "r²SCAN+rVV10 in our DFT code relaxed it, after a search with a learned potential. That search was for the whole adsorbate and met this product on the way, so other products may lie lower, and the barrier to it wasn't calculated. In that functional it lies at -10.73 eV from the clean slab and the free adsorbate.", "series": ["Core levels of the products of the adsorption of oxidants on bare TiN(100), changing the oxidant", "Core levels of the products of the adsorption of O3 on the bare (100) faces of cubic nitrides and carbides, changing the compound", "Core levels of the products of the adsorption of O3 on the metals, nitrides and oxides that meet in selective deposition, changing the surface"], "slab": "The slab was cut from the bulk crystal, with 4 atomic layers. The lowest 2 are held at the bulk's places. Here its cell has 52 Ti, 52 N and 3 O in all, on 1.16 nm², which makes 0.86 of the added species per nm².", "definition": "A binding energy is the energy that takes one electron out of that atom's core shell, with the other electrons relaxed and the nuclei held, as in the main line of an X-ray photoelectron spectrum (XPS). It counts from the Fermi level. For a shift from a gas, the clean face's work function is added. A shift is this line less the other, so that a positive one is a higher binding energy. Its initial-state part is the change in the depth of the shell's Kohn–Sham level without a hole, and its final-state part is the rest, which is negative where the hole is better screened. Satellites, multiplets and vibrations are left out.", "method": "Plane-wave PAW DFT in VASP 6.6.1, in r²SCAN, RPBE and PBEsol, all on that one structure, with a cutoff of 450 eV, real-space projectors, Gaussian smearing of 0.15 eV, a Γ-centred 3×3 mesh, and the Coulomb kernel cut off across the vacuum. The PAW files are Ti_sv, N_GW and O. Each energy is the difference of two self-consistent total energies, with and without the hole (ΔSCF). The hole is spherical and has no spin, and the rest of the core is frozen. The runs have no spin. The electron goes to the Fermi level. Our own classical correction, for a charge and its mirror image with the calculated dipole, takes out the repulsion of the hole's periodic images. Charges are Bader's, from critic2, and count the hole's own. They're only a rough guide to a shift, since a hole makes its atom's basin swell, and the border between two atoms of one element moves easily. So a species' gain of Bader electrons overstates what the hole draws from the slab, most of all where its atom is bonded to the surface. A bond here is a distance within about 0.4 Å of the sum of two covalent radii.", "scale": "The calculation gives only differences, so each functional is made to match one measured line of each element, which no shift depends on: O 1s at 539.9 eV in H2O gas (as given by Ozaki et al., 2016); Ti 2p3/2 at 453.8 eV from the Fermi level in titanium (as given by the X-Ray Data Booklet); N 1s at 405.52 eV in NH3 gas (as given by Jana and Herbert, 2023).", "known_errors": "Our lab check was on faces of metals, clean and with atoms or small molecules. r²SCAN missed 19 measured shifts of the substrate's own top atoms by 0.07 eV on average, or 20% of their mean size (RPBE by 0.06 eV and PBEsol by 0.06 eV), and by 0.1 at most, and had the right sign in 15 of the 15 of 0.2 eV or more. It missed 34 binding energies by 0.20 eV on average, or 0.05% (RPBE by 0.26 eV and PBEsol by 0.27 eV), and by 0.7 at most. In a change of those from one species or surface to another it missed by 0.29 eV, or 23% of the changes' mean size. That met our own marks. It had no case like this one, with such a species on this sort of substrate, so these values' errors may be larger. The scale of Ti is set in a metallic crystal, and carries over to other materials less well. On such scales r²SCAN's binding energies of gases were off from measurements by -0.1 to +0.1 eV for Sn, -1.2 to -0.3 eV for Ti, -1.1 to -0.3 eV for Cr, +0.3 to +0.4 eV for Fe and +0.2 to +0.9 eV for Co (at most 0.3%), and no other element was tested. A distance between such a line and another element's has that error too, and shifts between like compounds should be surer. On the molecules by which we chose the PAW files, r²SCAN's shifts differed on average from those of all-electron PySCF, whose whole core relaxes, by 0.03 eV for O (2%; 8 molecules; 0.05 eV in the final-state part alone), 0.09 eV for Ti (3%; 3 molecules; 0.10 eV in the final-state part alone) and 0.04 eV for N (1%; 8 molecules; 0.02 eV in the final-state part alone). In tests on Al, Cu or Ru, a line moved by 0.02 eV on average and 0.07 at most with the holes twice as far apart, at the same coverage (6 holes, in PBEsol); by 0.01 eV on average and 0.02 at most with a finer k-mesh (6 holes, in PBEsol); by 0.04 eV on average and 0.14 at most with a cutoff of 600 eV and exact projectors (6 holes, in r²SCAN). At the top of a tall species the holes' distance moved one by 0.11 eV. No thicker slab of a metal was tested. No shift of a surface species from a free molecule was checked against measurements, and such a one also has the error of the face's vacuum level. The lines are for this coverage, and include the field of the species in the other cells. In three PBEsol tests outside metals, a quarter of the coverage moved a line by 0.14 to 0.37 eV, or 14 to 27% of the species' change to the vacuum level. A line also depends on its structure: bonds 0.02 Å shorter moved one molecule's Hf 4f by 0.22 eV.", "substrate": {"about": "Its own lines are of a hole in a supercell of 128 atoms of the bulk crystal, at the slab's calculated lattice. The scales' crystals have lattices of their own, so even a pure metal's line can differ a little from the one that sets its scale.", "binding_energy_eV": {"Ti 2p3/2": {"r²SCAN": 454.73, "RPBE": 454.75, "PBEsol": 454.76}, "N 1s": {"r²SCAN": 397.22, "RPBE": 397.22, "PBEsol": 397.43}}, "clean_face's_work_function_eV": {"r²SCAN": 2.71, "RPBE": 2.63, "PBEsol": 2.91}, "work_function_with_the_species_in_r²SCAN_eV": 5.1}, "lines": [{"line": "O 1s", "atom": "O1", "which_is": "O, bonded to Ti of the surface", "atoms_like_it_with_itself": 3, "bond_lengths_ang": {"surface Ti": [1.62]}, "height_over_the_clean_face's_outermost_heavy_atom_ang": 2.1, "binding_energy_eV": {"r²SCAN": 528.68, "RPBE": 528.72, "PBEsol": 528.83}, "shifts": [{"from": "free O3's O bonded to O", "eV": {"r²SCAN": -10.36, "RPBE": -10.23, "PBEsol": -10.04}, "initial-state_part_in_r²SCAN_eV": -6.19, "final-state_part_in_r²SCAN_eV": -4.17}], "in_r²SCAN": {"bader_charge_without_and_with_the_hole_e": [-0.89, -0.59], "species'_gain_of_bader_electrons_with_the_hole": 0.75, "correction_for_the_hole's_images_already_included_eV": -0.01}}, {"line": "Ti 2p3/2", "atom": "Ti2", "which_is": "surface Ti bonded to 5 N, and to O of the species", "atoms_like_it_with_itself": 3, "bond_lengths_ang": {"N": [2.18, 2.18, 2.19, 2.23, 2.63], "species O": [1.62]}, "height_over_the_clean_face's_outermost_heavy_atom_ang": 0.5, "binding_energy_eV": {"r²SCAN": 454.88, "RPBE": 454.81, "PBEsol": 454.76}, "shifts": [{"from": "the substrate's own line", "eV": {"r²SCAN": 0.15, "RPBE": 0.06, "PBEsol": 0.0}, "initial-state_part_in_r²SCAN_eV": -0.87, "final-state_part_in_r²SCAN_eV": 1.02}], "in_r²SCAN": {"bader_charge_without_and_with_the_hole_e": [1.98, 1.69], "correction_for_the_hole's_images_already_included_eV": 0.0}}], "agreement_of_the_functionals": {"shifts_whose_sign_they_agree_on": 1, "shifts_whose_sign_they_disagree_on": 0, "other_shifts_within_0.1_eV_of_zero_in_one_or_more": 1, "their_mean_span": "0.23 eV, or 4% of the shifts' mean size"}, "clean_face's_top_atoms'_binding_energies_in_r²SCAN_eV": ["Ti bonded to 5 N, 0.2 Å deep: 454.80", "Ti bonded to 6 N, 2.2 Å deep: 454.55"], "structure": {"about": "In Å, with z along the outward normal. The atoms with lines are numbered, and the rest of the species and the slab's nearest atoms follow.", "cell_ang": [[10.77, 0.0, 0.0], [0.0, 10.77, 0.0], [0.0, 0.0, 19.0]], "atoms": ["O1 0.00 0.00 0.00", "Ti2 -0.14 0.05 -1.62", "O -4.44 -0.90 0.00", "O -2.70 1.93 -0.03", "Ti -2.66 1.77 -1.64", "Ti -4.33 -0.79 -1.62", "N 0.25 -2.03 -2.13", "N 1.94 0.49 -2.14", "N -2.23 -0.39 -2.11", "N -0.55 2.18 -2.13", "N -0.18 0.07 -4.25", "N -3.07 3.84 -2.15", "N 4.36 -1.18 -2.14", "N 6.87 -2.86 -2.14", "Ti 2.31 -1.59 -2.23", "N -4.77 1.34 -2.13", "Ti -1.82 -2.42 -2.21", "Ti 1.49 2.56 -2.22", "Ti -2.24 -0.30 -4.15", "Ti 0.23 -1.95 -4.24", "Ti 1.85 0.48 -4.24", "Ti -0.61 2.09 -4.22", "Ti 4.80 -3.25 -2.23"]}, "run_times": ["the ground state of a slab in VASP, in PBEsol and then RPBE and then r²SCAN (107 atoms): 3,200 s on 16 vCPUs (AMD EPYC).", "a core hole of a slab in VASP, in PBEsol and then RPBE and then r²SCAN, 2 runs (107 atoms): 1,992 to 2,149 s each on 16 vCPUs (AMD EPYC, Intel Xeon)."]}